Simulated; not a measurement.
{"formula": "SiC", "space_group": "F-43m", "property": "point defect", "of": {"defect": "Sb on Si's site"}, "method": {"name": "r²SCAN supercell at one k-point, searched from several starting structures in PBEsol, corrected for its size, and set against HSE06's band edges, with the energies of the states that are stable or nearly so from a larger supercell of 144 atoms", "program": "VASP 6.6.1, with our DFT code for the band edges and the permittivity, and pydefect 0.10.1 for the correction", "known_error": "Twenty donors' levels were 0.15 eV from measured ones on average, but the seven deeper than 0.1 eV were 0.4 off and the worst 1.4; formation energies were 0.5 eV off for Schottky and Frenkel pairs, nearly all in halides, and a like calculation of neutral oxygen vacancies was 0.8 eV off; those tests had no larger supercell."}, "notes": ["Charges from +1 to −1 were calculated, in a supercell of 72 atoms whose images lie 9.7 Å apart. There, at one mean-value k-point, away from Γ, VASP relaxed nine defect structures with PBEsol, and then, with r²SCAN, the best at each charge that the defect held. A relaxation stops, often at its first step in the second functional, once it is predicted to gain under 4 meV more in the first or 8 meV in the second, and that gain is counted. One that runs out of steps may have up to 50 meV left. The size correction (after Kumagai and Oba) uses a static permittivity of 9.8.", "Only the nearest neighbours are listed, so longer bonds may be left out.", "The remaining notes are on the crystal's structure and ground state.", "The gap in r²SCAN is typically 20 to 30% too narrow, by our tests."], "caution": "Some of these results are doubtful; see the notes after them.", "values": {"host_band_gap_eV": 2.23, "stable_charges": [1, 0], "further_charges_may_be_stable": true, "transition_levels": [{"charges": "+1/0", "above_valence_band_eV": 2.19, "below_conduction_band_eV": 0.04, "kind": "shallow donor"}], "formation_energy_with_fermi_level_at_valence_band_top_eV": {"+1": 1.43, "0": 3.61}, "formation_energy_with_fermi_level_in_mid_gap_eV": 2.54, "growth_for_these_energies": {"favours_the_defect": "most", "chemical_potentials_from_elements_at_0_K_eV": {"Sb": 0.0, "Si": -0.6}, "in_equilibrium_with": ["elemental C", "elemental Sb"]}}, "structure": {"cell": {"a": 4.356}, "sites": [["Si", "4a", 0, 0, 0], ["C", "4c", 0.25, 0.25, 0.25]], "relaxed_in": "r²SCAN", "starting_structure": "a measured one from the Crystallography Open Database"}, "ground_state": {"method": "r²SCAN", "program": "our DFT code", "energy_above_hull_meV_per_atom": 0, "magnetic_order": "none"}, "notes_on_the_results": {"notes": ["Aligned by the mean electrostatic potential, HSE06's valence-band top lies 0.50 eV below r²SCAN's, and its conduction-band bottom 0.01 eV above r²SCAN's, whose gap is 1.72 eV with the supercell's settings. Unless it is said below, a deep level stays put while those edges move, so its depth changes by that edge's shift.", "With r²SCAN, VASP also relaxed the states that are stable or nearly so in a larger supercell, of 144 atoms whose images lie 12.7 Å apart, and corrected them likewise. That changed their energies by −0.02 eV at +1. The results include those changes, while the structures and any other state's energy are the first cell's. Counting from the valence-band top, the first cell alone gave (+1/0) shallow, about 0.042 eV from the conduction-band bottom by a hydrogen-like model.", "The level (+1/0) is shallow: no deeper state of its electron was found by a search that began in PBEsol, and a hydrogen-like model with a calculated band mass of 0.29 free-electron masses binds it by roughly 0.042 eV.", "At a charge of +1, it has 4 C at 2.07 Å, where Si had 4 C at 1.89 Å.", "At a charge of −1 the extra electrons spread widely from each of the search's usual starting structures that settled in PBEsol, whose conduction band lies too low. So three distorted starting structures were relaxed again at a k-point where that band lies 0.87 eV higher. None gave a settled structure with those electrons localised in the gap. A DX centre isn't ruled out.", "The functionals r²SCAN, HSE06 and DD-RSH-CAM agree that this defect can turn positive (a donor level), and that it is stable at a charge of +1 and 0. A level counts here however deep it is, and needn't dope the crystal. Further charges may be stable in each. The one level that can be compared is (+1/0): r²SCAN, HSE06 and DD-RSH-CAM make it shallow by the same hydrogen-like model, and differ by under 1% of the gap. These results aren't independent: each hybrid starts from r²SCAN's structures and spins and tries no other charge, and r²SCAN takes HSE06's band edges.", "Across a series of dopants on Si's site in this crystal, r²SCAN, HSE06 and DD-RSH-CAM mostly agree on the trend of the levels that all three give as values. Among 16 dopants, 63 pairs of those levels have the same charges and lie at least 5% of the gap apart in some functional, and all three put 58 of these pairs in the same order. That leaves out any level that one of them doesn't settle, on which they may agree less. On whether a dopant can turn positive, negative, both or neither anywhere in the gap, they agree for 14 of the 20 whose stable charges all three give."]}, "run_times": {"this_property": ["Our DFT code, r²SCAN single point (2 atoms, 432 k-points): 3 s on 4 vCPUs (AMD EPYC).", "Our DFT code, HSE06 single point with band energies (2 atoms, 432 k-points, bands at 1 k-point): 4 s on 16 vCPUs (AMD EPYC).", "Our DFT code, r²SCAN single point with band energies (2 atoms, 10×10×10 k-mesh, bands at 4 k-points): 3 s on 4 vCPUs (AMD EPYC).", "Our DFT code, r²SCAN DFPT Γ-point phonons, permittivity and Born charges with their ground state (2 atoms, 432 k-points, further k-points of its own for the field's response): 5 s on 4 vCPUs (AMD EPYC).", "pydefect, finite-size charge corrections, 9 runs: 2 to 3 s each on 4 vCPUs (AMD EPYC), summing to 21 s.", "Its runs, timed or not, include those on the perfect crystal, and any on an element, but not those behind its hull of competing phases."]}}